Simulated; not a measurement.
{"formula": "La2Ir4ZnAs3", "space_group": "P-4m2", "property": "electric field gradients and quadrupole couplings", "method": {"name": "r²SCAN", "program": "dft", "known_error": "These runs use's own PAW data, which differ from the ground state's."}, "notes": ["The gradients are for atoms at rest. Vzz is the tensor's principal value of largest size. A coupling is the size of eQVzz/h, for the isotope's tabulated quadrupole moment Q (Stone, IAEA, INDC(NDS)-0833, 2021). A site's number counts its element's sites in the structure's order.", "Spin–orbit coupling is left out, which can move the gradients at and beside Ir. In our tests it moved some heavy elements' by next to nothing, and Bi's in Bi₂Se₃ by over half."], "caution": "Some of these results are doubtful; see the notes after them.", "values": {"sites": {"La": {"Vzz_1e21_V_per_m2": 2.69, "asymmetry": 0.34, "isotope": "139La", "quadrupole_coupling_size_MHz": 13.4, "highest_NQR_line_MHz": 2.84}, "Ir1": {"Vzz_1e21_V_per_m2": -15.4, "asymmetry": 0.0, "Vzz_axis": "along c", "isotope": "191Ir", "quadrupole_coupling_size_MHz": 304, "highest_NQR_line_MHz": 152}, "Ir2": {"Vzz_1e21_V_per_m2": -11.4, "asymmetry": 0.0, "Vzz_axis": "along c", "isotope": "191Ir", "quadrupole_coupling_size_MHz": 225, "highest_NQR_line_MHz": 113}, "Ir3": {"Vzz_1e21_V_per_m2": 24.8, "asymmetry": 0.38, "Vzz_axis": "at right angles to c", "isotope": "191Ir", "quadrupole_coupling_size_MHz": 489, "highest_NQR_line_MHz": 250}, "Zn": {"Vzz_1e21_V_per_m2": -0.13, "asymmetry": 0.0, "isotope": "67Zn", "quadrupole_coupling_size_MHz": 0.397, "highest_NQR_line_MHz": 0.119}, "As1": {"Vzz_1e21_V_per_m2": -1.45, "asymmetry": 0.0, "isotope": "75As", "quadrupole_coupling_size_MHz": 10.9, "highest_NQR_line_MHz": 5.47}, "As2": {"Vzz_1e21_V_per_m2": -3.72, "asymmetry": 0.52, "isotope": "75As", "quadrupole_coupling_size_MHz": 28.0, "highest_NQR_line_MHz": 14.6}}}, "structure": {"cell": {"a": 4.231, "c": 10.316}, "sites": [["La", "2g", 0, 0.5, 0.2556], ["Ir", "1a", 0, 0, 0], ["Ir", "1b", 0.5, 0.5, 0], ["Ir", "2g", 0, 0.5, 0.6298], ["Zn", "1c", 0.5, 0.5, 0.5], ["As", "1d", 0, 0, 0.5], ["As", "2g", 0, 0.5, 0.8641]], "relaxed_in": "r²SCAN", "starting_structure": "a calculated one from the Alexandria database"}, "ground_state": {"method": "r²SCAN", "program": "dft", "energy_above_hull_meV_per_atom": 29, "magnetic_order": "none"}, "notes_on_the_results": {"notes": ["By Löwdin's projections in the DFT code, Ir1's d orbitals hold 8.08 electrons, and dxy + dx²−y² − (dxz + dyz)/2 − dz² is −0.22, with z along the axis of Vzz; Ir2's d orbitals hold 8.08 electrons, and dxy + dx²−y² − (dxz + dyz)/2 − dz² is −0.14, with z along the axis of Vzz; Ir3's d orbitals hold 8.26 electrons, and dxy + dx²−y² − (dxz + dyz)/2 − dz² is −0.09, with z along the axis of Vzz. These counts move charge from anions to cations, so they compare only between sites with like neighbours, and to about 0.03 electron. A positive imbalance makes Vzz more positive, but uneven p orbitals, which aren't counted, often outweigh it.", "The gradient at Ir1, Ir2 and Ir3 is less sure than the known error says.", "At La, Zn, As1 and As2, a coarser mesh of k-points may change the gradient by up to a quarter, or by 0.04 × 10²¹ V/m² where it is small."]}, "run_times": {"this_property": ["r²SCAN single point with electric field gradients (10 atoms, 2,250 k-points): 5.0 min on 4 vCPUs (Intel Xeon).", "r²SCAN single point with electric field gradients on a coarser k-mesh as a check (10 atoms, 968 k-points): 97 s on 4 vCPUs (Intel Xeon).", "r²SCAN single point (10 atoms, 486 k-points): 32 s on 4 vCPUs (AMD EPYC).", "Together these used 28 vCPU-minutes."]}}